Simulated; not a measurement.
{"formula": "YbPd2As2", "space_group": "I4/mmm", "property": "electric field gradients and quadrupole couplings", "method": {"name": "r²SCAN", "program": "dft", "known_error": "In our tests on 74 crystals, 83 quadrupole couplings of various elements lay typically 10% from the measured ones, and within 25% four times in five, though small ones can be far off."}, "notes": ["The gradients are for atoms at rest. Vzz is the tensor's principal value of largest size. A coupling is the size of eQVzz/h, for the isotope's tabulated quadrupole moment Q (Stone, IAEA, INDC(NDS)-0833, 2021).", "Spin–orbit coupling is left out, which can move the gradients at and beside Yb. In our tests it moved some heavy elements' by next to nothing, and Bi's in Bi₂Se₃ by over half.", "The remaining notes are on the crystal's structure and ground state.", "r²SCAN binds trivalent Yb too weakly, by about 0.6 eV for each Yb atom beyond its usual error, and divalent YbCl₂ by 0.4, in our tests against measurement. It also puts Yb's filled 4f levels too high, which narrows the gap of a compound of divalent Yb or closes it."], "caution": "The crystal's structure or ground state is in some doubt; see the notes after the results.", "values": {"sites": {"Yb": {"Vzz_1e21_V_per_m2": null}, "Pd": {"Vzz_1e21_V_per_m2": null}, "As": {"Vzz_1e21_V_per_m2": 12.5, "asymmetry": 0.0, "Vzz_axis": "along c (towards a neighbouring As)", "isotope": "75As", "quadrupole_coupling_size_MHz": 93.7, "highest_NQR_line_MHz": 46.8}}}, "structure": {"cell": {"a": 4.249, "c": 10.298}, "sites": [["Yb", "2a", 0, 0, 0], ["Pd", "4d", 0, 0.5, 0.25], ["As", "4e", 0, 0, 0.3819]], "relaxed_in": "r²SCAN", "starting_structure": "a calculated one from the Open Quantum Materials Database"}, "ground_state": {"method": "r²SCAN", "program": "dft", "energy_above_hull_meV_per_atom": 33, "magnetic_order": "none"}, "notes_on_the_results": {"notes": ["In 10²¹ V/m², Vzz comes out as −3.09 (asymmetry 0.00) at Yb. That isn't given as a value, since the f shell may be partly filled, and this calculation can't be relied on for which of its orbitals are filled.", "In 10²¹ V/m², Vzz comes out as +1.66 (asymmetry 0.00) at Pd. That isn't given as a value, since it's what is left of large parts that cancel, on which our codes have disagreed.", "By Löwdin's projections, As's p orbital along the axis of Vzz holds 1.01 electrons, and the two across it 1.28 each on average. These counts move charge from anions to cations, so they compare only between sites with like neighbours, and to about 0.03 electron. In our tests such counts followed large changes of a gradient, but not always those of about 10%.", "The remaining notes are on the crystal's structure and ground state.", "Spin–orbit coupling takes the ground state's density of states at the Fermi level from 0.48 to 0.73 per eV per atom. So large a change may come from a sharp peak, and is then unreliable."]}, "run_times": {"this_property": ["r²SCAN single point with electric field gradients, 2 runs (5 atoms): 58 s (2,025 k-points) and 63 s (4,608 k-points) on 4 vCPUs (Intel Xeon).", "r²SCAN single point (5 atoms, 972 k-points): 28 s on 4 vCPUs (Intel Xeon).", "Together these used 9.9 vCPU-minutes."]}}